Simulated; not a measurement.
{"formula": "Li3PO4", "space_group": "Pmn2_1", "property": "point defect", "of": {"defect": "interstitial Li"}, "method": {"name": "r²SCAN supercell at one k-point, searched from several starting structures in PBEsol, corrected for its size, and set against HSE06's band edges", "program": "VASP 6.6.1, with our DFT code for the band edges and the permittivity, and pydefect 0.10.1 for the correction"}, "notes": ["Charges from +1 to −1 were calculated, in a supercell of 128 atoms whose images lie 11.4 Å apart. There, at one mean-value k-point, away from Γ, VASP relaxed seven defect structures with PBEsol, and then, with r²SCAN, the best at each charge that the defect held. A relaxation stops, often at its first step in the second functional, once it is predicted to gain under 4 meV more in the first or 8 meV in the second, and that gain is counted. One that runs out of steps may have up to 50 meV left. The size correction (after Kumagai and Oba) uses a static permittivity of 5.0 to 5.7 by axis.", "Only its likeliest places were calculated, so a lower one may have been missed. Only the nearest neighbours are listed, so longer bonds may be left out. HSE06 often makes so wide a gap too narrow, by a few tenths of an eV or, in the widest, by over 2 eV, so levels may lie further from one edge or both than is given, and one just inside the true gap may be missed. The edges' error also passes into the formation energies of charged states, and of those with a shallow or localised carrier.", "The remaining notes are on the crystal's structure and ground state.", "The gap in r²SCAN is typically 20 to 30% too narrow, by our tests."], "caution": "Some of these results are doubtful; see the notes after them.", "values": {"host_band_gap_eV": 8.01, "stable_charges": [1, 0], "further_charges_may_be_stable": true, "transition_levels": [{"charges": "+1/0", "above_valence_band_eV": null, "below_conduction_band_eV": null}], "formation_energy_with_fermi_level_at_valence_band_top_eV": {"+1": -3.43, "0": null}, "formation_energy_with_fermi_level_in_mid_gap_eV": 0.58, "growth_for_these_energies": {"favours_the_defect": "most", "chemical_potentials_from_elements_at_0_K_eV": {"Li": -0.78}, "in_equilibrium_with": ["solid Li₂O from the Materials Project", "solid Li₃P from the Materials Project"]}, "opposite_growth": {"chemical_potentials_from_elements_at_0_K_eV": {"Li": -3.63}, "in_equilibrium_with": ["O₂ gas at 1000 K and 1 bar", "solid Li₄P₂O₇ from the Materials Project"], "adds_to_formation_energy_eV": 2.84}}, "structure": {"cell": {"a": 6.086, "b": 5.213, "c": 4.83}, "sites": [["Li", "2a", 0, 0.1581, 0], ["Li", "4b", 0.2473, 0.3272, 0.5009], ["P", "2a", 0, 0.8254, 0.509], ["O", "2a", 0, 0.1065, 0.4072], ["O", "2a", 0, 0.8198, 0.8285], ["O", "4b", 0.2082, 0.6865, 0.4026]], "relaxed_in": "r²SCAN", "starting_structure": "a measured one from the Crystallography Open Database"}, "ground_state": {"method": "r²SCAN", "program": "our DFT code", "energy_above_hull_meV_per_atom": 0, "magnetic_order": "none"}, "notes_on_the_results": {"notes": ["Aligned by the mean electrostatic potential, HSE06's valence-band top lies 0.87 eV below r²SCAN's, and its conduction-band bottom 0.32 eV above r²SCAN's, whose gap is 6.82 eV with the supercell's settings. Unless it is said below, a deep level stays put while those edges move, so its depth changes by that edge's shift.", "The level (+1/0) isn't settled: at a charge of 0, no state was found that holds its electron, but with a calculated band mass of 0.61 free-electron masses that would be bound too tightly for a hydrogen-like model. It isn't known whether the defect can turn negative.", "At a charge of +1, it has 5 O at 1.93 to 2.18 Å and 1 Li at 2.18 Å.", "From its element at 0 K, whatever else that would form, it costs 0.78 eV less.", "These further numbers aren't settled. With a calculated band mass of 0.61 free-electron masses, a hydrogen-like model would bind the electron at a charge of 0 by roughly 0.29 eV, though it doesn't hold for so tight an orbit.", "These numbers aren't settled, and are only for information. With the Fermi level at the valence-band top, the formation energy came out at 4.33 eV or less at a charge of 0. A bound isn't a run's energy, but that of the next charge with a weakly bound carrier added.", "O₂ is taken as no richer than at 1000 K and 1 bar, and all else is at 0 K. With the Fermi level less than 3.43 eV above the valence-band top its energy is below zero, so it would form until it had pushed the Fermi level back."], "on_the_method": {"known_error": "This sort of defect wasn't checked systematically, but donors' levels deeper than 0.1 eV were 0.4 eV from measured ones on average, and anion vacancies' 0.6 eV; formation energies were 0.5 eV off for Schottky and Frenkel pairs, nearly all in halides, and a like calculation of neutral oxygen vacancies was 0.8 eV off."}}, "run_times": {"this_property": ["Our DFT code, r²SCAN single point (16 atoms, 72 k-points): 5 s on 4 vCPUs (AMD EPYC 9R45).", "Our DFT code, HSE06 single point with band energies (16 atoms, 36 k-points, bands at 4 k-points): 35 s on 16 vCPUs (AMD EPYC).", "Our DFT code, r²SCAN single point with band energies (16 atoms, 108 k-points, bands at 4 k-points): 9 s on 4 vCPUs (AMD EPYC).", "Our DFT code, r²SCAN DFPT Γ-point phonons, permittivity and Born charges with their ground state (16 atoms, 72 k-points, further k-points of its own for the field's response): 23 s on 16 vCPUs (AMD EPYC).", "pydefect, finite-size charge corrections, 6 runs: 2 s each on 4 vCPUs (AMD EPYC), summing to 12 s.", "Its runs, timed or not, include those on the perfect crystal, and any on an element, but not those behind its hull of competing phases."]}}